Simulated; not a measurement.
{"formula": "Ni14IrGa", "space_group": "Amm2", "property": "plasma frequency and Fermi velocity", "method": {"name": "r²SCAN", "program": "The DFT code and BoltzTraP2 26.3.1", "known_error": "In our tests on 28 metals, its plasma frequencies missed the measured ones by 13% in the median and were mostly too high, most of all in the magnets Fe and FeSn, at 1.7 and 2.6 times the measured."}, "notes": ["BoltzTraP2 interpolated the bands from 1379 irreducible k-points. The sums over the Fermi surface are at 300 K, without spin–orbit coupling. The plasma frequency is Drude's, unscreened. All electrons are taken to have one mean free path λ, which isn't calculated. Correlations that make electrons heavier are left out.", "These are the figures of the magnetic order that is given, and can change much with that order.", "The remaining notes are on the crystal's structure and ground state.", "r²SCAN can give a metal moments that are too large, or that the real one lacks, and can choose the wrong order."], "values": {"plasma_frequency_eV": 4.03, "rms_fermi_velocity_1e5_m_per_s": 2.45, "resistivity_times_mean_free_path_1e-16_ohm_m2": 9.63, "lowest_plasma_frequency_eV": 3.66, "highest_plasma_frequency_eV": 4.5, "resistivity_times_mean_free_path_along_best_axis_1e-16_ohm_m2": 8.6, "resistivity_times_mean_free_path_along_worst_axis_1e-16_ohm_m2": 11.8, "spin_polarisation_of_current_percent": 42}, "structure": {"cell": {"a": 8.147, "b": 4.98, "c": 8.681}, "sites": [["Ni", "2a", 0, 0, 0.0005], ["Ni", "2a", 0, 0, 0.5], ["Ni", "4c", 0.2454, 0, 0.1653], ["Ni", "4c", 0.2464, 0, 0.6662], ["Ni", "4d", 0, 0.2505, 0.7493], ["Ni", "4e", 0.5, 0.2487, 0.0815], ["Ni", "8f", 0.2444, 0.2489, 0.9174], ["Ir", "2b", 0.5, 0, 0.3307], ["Ga", "2b", 0.5, 0, 0.8311]], "relaxed_in": "r²SCAN", "starting_structure": "a calculated one from the Alexandria database"}, "ground_state": {"method": "r²SCAN", "program": "dft", "energy_above_hull_meV_per_atom": 38, "magnetic_order": "ferromagnetic"}, "notes_on_the_results": {"notes": ["The plasma frequency is 4.50 eV along b, 3.90 along c and 3.66 along a, with a root mean square of 4.03.", "The resistivity times λ is 8.60 × 10⁻¹⁶ Ω m² along b, 9.02 along c and 11.8 along a, with a harmonic mean of 9.63.", "The mean plasma frequency is 3.40 eV for the majority spin and 2.18 eV for the minority spin, which add in squares. In these sums the two spins have 0.21 and 0.93 states per eV and atom, with root-mean-square velocities of 4.85 and 1.46 × 10⁵ m/s. With one relaxation time, the current's spin polarisation is 42%, in favour of the majority spin."]}, "run_times": {"this_property": ["r²SCAN single point with band energies, 16 runs (16 atoms, 1,296 k-points, spin-polarised): from 3.3 min (bands at 160 k-points) to 6.2 min (bands at 207 k-points) on 16 vCPUs (Intel Xeon), summing to 71 min.", "BoltzTraP2, band interpolation and Boltzmann transport, 4 runs (16 atoms, 29 bands): from 14 s (90 irreducible k-points) to 27 s (1,379 irreducible k-points) on 4 vCPUs (Intel Xeon), summing to 73 s.", "Together these used 19 vCPU-hours."]}}